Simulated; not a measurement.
{"formula": "Cr3PdB3", "space_group": "Cmcm", "property": "Bader charges", "method": {"name": "r²SCAN, with Bader's analysis of the density", "program": "our DFT code", "known_error": "In our tests on over 100 crystals, our DFT code's and VASP's mean charges of an element differed by 0.01 e in the median, and by about 0.3 e at most, in perchlorates, where our DFT code's match a calculation with all the electrons."}, "notes": ["Sites are numbered by element in the order of the structure's list, and are given only where an element's atoms differ by 0.05 e or more.", "A Bader charge is not an oxidation state: in a salt it's usually smaller, and in an alloy it also counts how the atoms share the space.", "Our own script averages the atoms' charges, and gives any maximum of the density on a bond between two like atoms of a non-metal or metalloid to those atoms.", "Electrons between the atoms, as in an electride, count as an atom's unless the density has a maximum there.", "The remaining notes are on the crystal's structure and ground state.", "r²SCAN puts the magnetic metals Cr, Fe and Co too low in energy beside many of their compounds, so one that has been made can seem unstable, most of all where that element is among its competing phases.", "r²SCAN can give a metal moments that are too large, or that the real one lacks, and can choose the wrong order."], "values": {"mean_charges_e": {"Cr": 0.94, "Pd": -0.73, "B": -0.69}, "charges_of_unlike_sites_e": {"B1": -0.83, "B2": -0.62}, "mean_basin_volumes_Å3": {"Cr": 9.6, "Pd": 15.2, "B": 8.7}}, "structure": {"cell": {"a": 3.176, "b": 8.191, "c": 10.811}, "sites": [["Cr", "4c", 0, 0.0037, 0.25], ["Cr", "8f", 0, 0.2906, 0.1189], ["Pd", "4a", 0, 0, 0], ["B", "4c", 0, 0.7155, 0.25], ["B", "8f", 0, 0.4038, 0.6168]], "relaxed_in": "r²SCAN", "starting_structure": "a guess, made by putting other elements into a known structure and scaling its cell"}, "ground_state": {"method": "r²SCAN", "program": "our DFT code", "energy_above_hull_meV_per_atom": 191, "magnetic_order": "antiferromagnetic"}, "run_times": {"this_property": ["Our DFT code, r²SCAN single point with Bader charges (14 atoms, 648 k-points, spin-polarised): 77 s on 16 vCPUs (AMD EPYC)."]}}